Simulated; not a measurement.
{"material": "amorphous Al₅₇Zn₃₇Si₆ oxide", "nominal_atomic_percent": {"Al": 24.31, "O": 57.36, "Si": 2.56, "Zn": 15.78}, "how_its_cells_were_made": "The learned potential PET-MAD-S 1.6 cooled 6 melts of about 99 atoms (starting temperature 3100 to 3500 K) at 68 to 76 K/ps, with its pressure corrected to DFT's, to 45% of their starting temperature, and then to 300 K in a few ps. VASP, in r²SCAN+rVV10 without spin, then relaxed each glass's atoms and volume at 0 K. Springs kept the hot anions from pairing. So fast a quench leaves more disorder than a real glass has, and the composition may really crystallise or unmix.", "cell": "Number 1 of 6. One cell's values scatter about the glass's.", "atoms_in_the_cell": {"Al": 24, "O": 58, "Si": 3, "Zn": 16}, "structure": {"method": "A learned potential's quench, last relaxed in r²SCAN+rVV10 by our DFT code.", "cubic_cell_side_angstrom": 10.649, "positions_angstrom": {"Al": [[6.1, 3.78, 9.69], [6.94, 7.61, 6.44], [7.57, 0.55, 2.67], [3.28, 9.6, 4.96], [8.53, 1.73, 10.63], [7.09, 9.91, 8.36], [8.91, 4.46, 0.19], [9.41, 0.71, 8.14], [0.06, 0.84, 5.75], [2.59, 4.82, 3.14], [2.5, 0.57, 0.36], [0.6, 4.57, 8.4], [5.15, 5.48, 3.21], [9.11, 9.2, 4.42], [7.01, 9.49, 0.55], [9.06, 7.19, 0.28], [7.26, 6.74, 9.03], [2.76, 1.97, 4.5], [0.68, 6.08, 2.0], [4.04, 6.22, 5.92], [9.4, 5.83, 6.32], [10.33, 8.79, 7.16], [5.48, 8.35, 3.0], [0.57, 3.31, 0.76]], "O": [[3.44, 7.23, 9.48], [3.83, 5.43, 4.41], [5.4, 3.56, 0.66], [4.12, 0.96, 0.9], [1.66, 7.24, 1.12], [7.17, 1.98, 1.67], [6.25, 1.0, 3.9], [1.17, 8.92, 8.19], [0.74, 0.61, 7.48], [1.4, 4.5, 1.68], [7.43, 7.86, 0.09], [1.09, 1.85, 4.89], [10.16, 8.38, 10.4], [4.9, 8.95, 4.58], [7.97, 6.35, 7.21], [4.15, 8.38, 1.87], [9.58, 2.82, 1.07], [1.9, 2.24, 0.33], [6.3, 6.79, 3.09], [2.99, 10.21, 6.59], [10.61, 4.2, 9.99], [6.65, 8.18, 8.09], [7.78, 3.29, 9.96], [2.73, 0.26, 9.21], [10.05, 4.45, 7.15], [2.06, 8.66, 4.17], [7.64, 8.75, 5.34], [7.63, 4.69, 1.54], [6.19, 0.08, 7.07], [1.43, 10.16, 1.14], [3.94, 2.54, 5.7], [6.89, 3.28, 6.27], [5.92, 3.86, 3.26], [8.67, 5.94, 9.77], [3.36, 0.41, 3.93], [7.81, 1.0, 8.91], [10.38, 9.74, 5.62], [8.89, 0.07, 3.64], [5.75, 6.44, 5.92], [3.77, 5.23, 7.44], [8.82, 5.06, 4.84], [6.07, 10.06, 9.87], [3.05, 7.41, 6.72], [6.12, 5.36, 8.95], [5.15, 2.59, 8.74], [8.37, 0.02, 0.84], [9.29, 1.57, 6.54], [9.67, 6.01, 1.46], [10.14, 1.11, 9.74], [9.6, 7.76, 3.56], [1.26, 5.89, 3.65], [8.97, 9.62, 7.96], [1.39, 6.13, 8.51], [10.39, 7.24, 6.36], [6.46, 9.69, 2.24], [3.03, 3.09, 3.15], [1.86, 3.37, 8.17], [3.91, 5.37, 1.93]], "Si": [[2.04, 10.25, 7.84], [6.61, 3.5, 1.81], [2.94, 6.53, 8.11]], "Zn": [[3.65, 6.87, 0.72], [8.9, 3.34, 5.87], [3.6, 3.05, 1.3], [10.27, 10.13, 0.5], [5.65, 2.64, 4.84], [4.75, 0.44, 2.64], [2.22, 8.79, 2.29], [8.39, 6.13, 3.25], [1.11, 1.95, 9.06], [4.92, 0.9, 9.7], [6.44, 4.96, 7.01], [1.25, 7.7, 9.89], [3.59, 3.23, 7.43], [6.65, 1.87, 7.51], [6.27, 10.24, 5.27], [0.71, 7.44, 4.65]]}}, "density": {"method": "The volume that VASP's r²SCAN+rVV10 gave after the learned potential's quench.", "known_error": "It was 4% from the measured density (root mean square) in 45 oxide glasses and dense films.", "g_per_cm3": 3.72}, "thermal_conductivity": {"method": "Calculated by the harmonic theory of Allen and Feldman, in r²SCAN+rVV10 without spin, by our plane-wave PAW DFT code. That relaxed the cell's atoms again at its volume, to 0.003 eV/Å, and found its force constants by perturbation theory, at 500 eV and Γ. They were interpolated to 4×4×4 wavevectors, with the long-ranged forces of the Born charges. A mode's diffusivity sums its couplings to the others by the heat flux, and we gave that sum's delta function a Gaussian's standard deviation of 1.3 meV, which is four spacings of the lower half of the modes. The modes have Bose–Einstein statistics, and the structure is frozen at every temperature. Anharmonicity, the long free paths of sound waves, any electrons' heat and a film's interfaces are left out.", "known_error": "It usually reads low, and it failed its check on films. For about 55 bulk oxide glasses at room temperature, it gave a median 0.8 of the measured value, and 0.65 to 1.1 for eight in ten. About a quarter of those were measured as diffusivities, which we multiplied by our own heat capacities. For 19 oxide and nitride films the median was 0.8 too, but that range was 0.5 to 1.6, and it predicted the changes between one laboratory's films no better than assuming none. In–Zn and In–Ga–Zn oxides read 0.45 to 0.75, and no oxide of Hf or Zr could be checked. Other temperatures are nearly unchecked, and the cold values can be much lower still, as Si₃N₄'s was at 100 K.", "at_300_k_w_per_m_k": 0.881, "along_x_y_and_z_at_300_k_w_per_m_k": [0.789, 0.97, 0.883], "by_temperature_w_per_m_k": {"100 K": 0.422, "150 K": 0.597, "200 K": 0.723, "250 K": 0.814, "300 K": 0.881, "400 K": 0.966, "500 K": 1.02, "600 K": 1.05}}, "dielectric_response": {"method": "Perturbation theory in r²SCAN+rVV10 by our DFT code, on a shifted 2×2×2 mesh, with the ions' part from the harmonic modes at Γ. One soft mode can dominate that part in a cell.", "known_error": "These weren't themselves checked against measurements. In 356 oxide cells both constants were a median 2% above those of a method in VASP, whose static constant erred by about 25% against measured oxides. That one was 1.6 to 1.8 times too high for five of nine films with much La or Zr, and only 0.4 to 0.6 of the four highest measured constants, those of Nb₂O₅, SrTa₂O₆, LaLuO₃ and a bismuth borate.", "electronic_dielectric_constant": 2.98, "static_dielectric_constant": 8.68, "mean_born_charges_e": {"Al": 2.67, "O": -1.84, "Si": 3.13, "Zn": 2.06}}, "run_times": ["r²SCAN+rVV10 relaxation, perturbation theory with a field and Allen–Feldman sums in our DFT code (101 atoms): 430 s on 16 vCPUs (AMD EPYC)."]}